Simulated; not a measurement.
{"formula": "CaLaGaAl", "space_group": "F-43m", "property": "relaxed structure and formation energy", "method": {"name": "r²SCAN", "program": "dft", "known_error": "On alloys and other crystals with few anions or none in our tests, it missed measured formation enthalpies by 0.05 eV per atom and volumes by 1.5% on average. Its competing phases and elements may have used any of our builds. Put on one zero, their energies agreed within 0.13 meV per atom in nine of ten, but about one magnetic run in fifty ended in another state."}, "notes": ["A learned potential took the relaxation's first steps, and DFT finished it. No distortion of lower symmetry was looked for, except any that an order of spins or orbitals brings, so the crystal may be unstable against one.", "The hull is built from a list of measured and predicted phases of these elements, in the same method. Most of those were relaxed by a learned potential and then loosely by DFT, which in a few left the potential's cell as it was.", "The states at the Fermi level are averaged over about 0.1 eV.", "Our list of phases has no other structure of this formula, so none was compared."], "values": {"formation_energy_eV_per_atom": -0.421, "energy_above_hull_meV_per_atom": 119, "cohesive_energy_eV_per_atom": 3.53, "band_gap_eV": 0.0, "states_at_fermi_level_per_eV_per_atom": 0.64, "unenhanced_sommerfeld_coefficient_mJ_per_K2_per_mol_of_atoms": 1.5, "density_g_per_cm3": 4.36, "volume_Å3_per_atom": 26.24, "magnetic_order": "none", "dimensions_of_bonding": 3, "is_polar": false, "nearest_neighbours_Å": {"Ca–Al": 3.24, "Ca–Ga": 3.24, "La–Ga": 3.24}, "neighbours": {"Ca": "4 Ga at 3.24 Å, 4 Al at 3.24 Å and 6 La at 3.74 Å", "La": "4 Ga at 3.24 Å, 4 Al at 3.24 Å and 6 Ca at 3.74 Å", "Ga": "4 Ca at 3.24 Å and 4 La at 3.24 Å", "Al": "4 Ca at 3.24 Å and 4 La at 3.24 Å"}, "shortest_distances_of_other_pairs_Å": {"Ga–Al": 3.74}, "lowest_mixture_of_other_formulas": [{"formula": "LaGaAl", "space_group": "P-6m2", "share_of_atoms": 0.327, "formation_energy_eV_per_atom": -0.691, "structure_is_by_analogy": true}, {"formula": "Ca28Ga11", "space_group": "Imm2", "share_of_atoms": 0.25, "formation_energy_eV_per_atom": -0.362, "structure_is_from": "the Materials Project"}, {"formula": "LaAl2", "space_group": "Fd-3m", "share_of_atoms": 0.211, "formation_energy_eV_per_atom": -0.541, "structure_is_from": "the Materials Project"}, {"formula": "CaLaGa", "space_group": "P6_3/mmc", "share_of_atoms": 0.211, "formation_energy_eV_per_atom": -0.516, "structure_is_from": "Alexandria"}], "energy_above_that_mixture_meV_per_atom": 119}, "structure": {"cell": {"a": 7.488}, "sites": [["Ca", "4a", 0, 0, 0], ["La", "4b", 0.5, 0.5, 0.5], ["Ga", "4c", 0.25, 0.25, 0.25], ["Al", "4d", 0.75, 0.75, 0.75]], "relaxed_in": "r²SCAN", "before_relaxation": {"source": "a calculated one from the Alexandria database", "space_group": "F-43m", "cell": {"a": 7.49}, "sites": [["Ca", "4a", 0, 0, 0], ["La", "4b", 0.5, 0.5, 0.5], ["Ga", "4c", 0.25, 0.25, 0.25], ["Al", "4d", 0.75, 0.75, 0.75]]}}, "notes_on_the_results": {"notes": ["The formation energy is relative to fcc Ca, double hcp La, α-Ga and fcc Al.", "No lower state came from starting with parallel or opposed spins."]}, "run_times": {"relaxation_and_ground_state": ["The learned potential PET-MAD, first guess at the structure, which DFT may not use (4 atoms): 16 s on 4 vCPUs (AMD EPYC).", "r²SCAN single point, 8 runs: from 4 s (4 atoms, 432 k-points, light settings) to 29 s (8 atoms, 256 k-points, spin-polarised, light settings) on 4 vCPUs, summing to 81 s.", "r²SCAN relaxation, 2 runs (4 atoms, 4 steps): 10 s (7×7×7 k-mesh) and 31 s (2,000 k-points) on 4 vCPUs (Intel Xeon).", "r²SCAN single point with band energies (4 atoms, 432 k-points, bands at 83 k-points): 7 s on 4 vCPUs (AMD EPYC).", "Together these used 9.7 vCPU-minutes."]}}